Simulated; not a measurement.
{"formula": "SrMgAu2Ga2", "space_group": "P-3m1", "property": "surface energy and work function", "of": {"face": "(1 0 -1 0)", "terminations": ["SrMg, with AuGa at 1.29 Å beneath it as cut", "AuGa, with AuGa at 1.29 Å beneath it as cut"]}, "method": {"name": "r²SCAN on a slab", "program": "dft", "known_error": "In our r²SCAN tests, work functions were 0.2 eV too low on average and up to 0.7 (37 faces of 16 crystals), and five elements' mean surface energies within 21% of measurement; compounds' are untested."}, "notes": ["The surface stress is rough: in our test on one face of a metal, it went from 0.8 to 1.9 N/m with the mesh and the thickness.", "The slab's two sides differ, so its energy and stress are their means, and any pair of numbers is in the order of the terminations.", "The slab is bare and stoichiometric. A learned potential (PET-OMat) chose its cut and starting positions, from which r²SCAN relaxed it, with its middle held. A reconstruction may have been missed, and no other thickness was tried.", "The values leave out spin–orbit coupling."], "structure": {"cell": {"a": 4.456, "c": 7.474}, "sites": [["Sr", "1a", 0, 0, 0], ["Mg", "1b", 0, 0, 0.5], ["Au", "2d", "1/3", "2/3", 0.3125], ["Ga", "2d", "1/3", "2/3", 0.6993]], "relaxed_in": "r²SCAN", "starting_structure": "a calculated one from the Alexandria database", "slab": {"atoms": 24, "thickness_A": 15.4, "surface_cell": {"a": 4.46, "b": 7.47, "gamma": 90.0}}}, "values": {"mean_surface_energy_J_per_m2": 1.1, "work_function_eV": [2.71, 4.37], "mean_tensile_surface_stress_averaged_over_directions_N_per_m": 0.4, "outer_atoms_move_out_from_slab_middle_A": [{"Sr": -0.27, "Mg": -0.19}, {"Au": -0.18, "Ga": 0.02}]}, "ground_state": {"method": "r²SCAN", "program": "dft", "energy_above_hull_meV_per_atom": 0, "magnetic_order": "none"}, "notes_on_the_results": {"notes": ["The cut breaks 9.0 Mg–Au (2.93 Å), 9.0 Mg–Ga (2.97 Å), 9.0 Sr–Au (3.47 Å), 9.0 Sr–Ga (3.42 Å) and 6.0 Au–Ga (2.57 Å) bonds per nm², for the two new faces together.", "Another cut of this face gives 1.09 J/m², as the mean of its two sides.", "Another cut of this face gives 1.13 J/m²."]}, "run_times": {"this_property": ["The learned potential PET-OMat, first guess at the structure, which DFT may not use (6 atoms): 10 s on 4 vCPUs (AMD EPYC).", "The learned potential PET-OMat, screening and relaxations of candidate slabs, 3 runs (at most 112 atoms): from 35 s (1 face) to 2.1 min (12 faces) on 16 vCPUs (Intel Xeon), summing to 3.3 min.", "r²SCAN relaxation in a fixed cell, 7 runs (cell with vacuum): from 13 s (12 atoms, 81 k-points, 5 steps) to 2.6 min (48 atoms, 27 k-points, 6 steps) on 16 vCPUs, summing to 9.9 min.", "r²SCAN single point, 4 runs: from 32 s (6 atoms, 1,521 k-points) to 2.0 min (6 atoms, 1,768 k-points) on 4 vCPUs (Intel Xeon), summing to 5.4 min.", "r²SCAN single point, 10 runs: from 28 s (12 atoms, 819 k-points) to 2.5 min (30 atoms, 91 k-points, cell with vacuum) on 16 vCPUs, summing to 14 min.", "Together these used 7.6 vCPU-hours.", "These runs were for 7 cuts of its faces together."]}}